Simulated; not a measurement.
{"formula": "DyMn12", "space_group": "I-4m2", "property": "electric field gradients and quadrupole couplings", "method": {"name": "r²SCAN", "program": "our DFT code", "known_error": "In our tests on 74 crystals, none a known magnet or with a U, 83 quadrupole couplings lay typically 10% from the measured ones, but small ones can be far off, and in four salts with nearly degenerate d orbitals Fe's Mössbauer splittings were mostly 1.6 to 3 times too large."}, "notes": ["The gradients are for atoms at rest. Vzz is the tensor's principal value of largest size. A coupling is the size of eQVzz/h, for the isotope's tabulated quadrupole moment Q (Stone, IAEA, INDC(NDS)-0833, 2021). A site's number counts its element's sites in the structure's order.", "The gradients are those of the magnetic state, whose order, uneven filling of the orbitals or slight distortion can give a site a gradient or an asymmetry that the structure's symmetry forbids. Where it makes a site's atoms differ, the largest is given. An NQR line leaves out the hyperfine field of that order, which would split it.", "In our tests on five metals of lanthanides with 4f in the core, each relaxed in both codes, our DFT code's and VASP's gradients at atoms other than the lanthanide and Pt differed by up to a quarter, and small ones and their asymmetries by more.", "Any hyperfine field from the 4f moments of Dy is left out.", "The remaining notes are on the crystal's structure and ground state.", "Dy is calculated as trivalent, with its 4f electrons held in the core, so their moment and levels are left out. Its PAW file is pslibrary's, regenerated with an added f projector that was set by agreement with VASP.", "r²SCAN can give a metal moments that are too large, or that the real one lacks, and can choose the wrong order.", "r²SCAN's large moments on Mn made several metals' volumes over 5% too large in our tests."], "caution": "The crystal's structure or ground state is in some doubt; see the notes after the results.", "values": {"sites": {"Dy": {"Vzz_1e21_V_per_m2": null}, "Mn1": {"Vzz_1e21_V_per_m2": -2.49, "asymmetry": 0.43, "Vzz_axis": "at 44° to its shortest bond (to Mn)", "isotope": "55Mn", "quadrupole_coupling_size_MHz": 19.8, "highest_NQR_line_MHz": 5.75}, "Mn2": {"Vzz_1e21_V_per_m2": -3.27, "asymmetry": 0.43, "Vzz_axis": "at right angles to c", "isotope": "55Mn", "quadrupole_coupling_size_MHz": 26.1, "highest_NQR_line_MHz": 7.56}, "Mn3": {"Vzz_1e21_V_per_m2": 3.06, "asymmetry": 0.44, "Vzz_axis": "at 44° to its shortest bond (to Mn)", "isotope": "55Mn", "quadrupole_coupling_size_MHz": 24.4, "highest_NQR_line_MHz": 7.08}}}, "structure": {"cell": {"a": 9.056, "c": 5.036}, "sites": [["Dy", "2a", 0, 0, 0], ["Mn", "8h", 0.2462, 0.7462, 0.25], ["Mn", "8i", 0.2243, 0, 0.5276], ["Mn", "8i", 0.3518, 0, 0.0363]], "relaxed_in": "r²SCAN", "starting_structure": "a measured one from the Crystallography Open Database"}, "ground_state": {"method": "r²SCAN", "program": "our DFT code", "energy_above_hull_meV_per_atom": 12, "magnetic_order_without_4f_moments": "antiferromagnetic", "kind_of_order_is_decided_in_this_method": false}, "notes_on_the_results": {"notes": ["In 10²¹ V/m², Vzz comes out as +4.99 (asymmetry 0.00) at Dy. That isn't given as a value, since the 4f electrons are frozen as a round shell, which leaves out their own gradient.", "By Löwdin's projections, Mn1's d orbitals hold 5.66 electrons, and dxy + dx²−y² − (dxz + dyz)/2 − dz² is −0.04, with z along the axis of Vzz; Mn2's d orbitals hold 5.56 electrons, and dxy + dx²−y² − (dxz + dyz)/2 − dz² is −0.10, with z along the axis of Vzz; Mn3's d orbitals hold 5.59 electrons, and dxy + dx²−y² − (dxz + dyz)/2 − dz² is +0.02, with z along the axis of Vzz. These counts move charge from anions to cations, so they compare only between sites with like neighbours, and to about 0.03 electron. A positive imbalance makes Vzz more positive, but uneven p orbitals, which aren't counted, often outweigh it.", "The remaining notes are on the crystal's structure and ground state.", "Its volume ends 18% larger than in the measured structure from which it began, which is beyond the usual error.", "The crystal's relaxation began in space group I4/mmm with 13 atoms in the primitive cell, and didn't keep that symmetry.", "The magnetic order is undecided, since the runs disagree on how the lowest states rank.", "Against the structure on which the magnetic orders were first compared, the lowest one's relaxation strains the crystal by up to 1.8% and shifts atoms by up to 0.19 Å."]}, "run_times": {"this_property": ["Our DFT code, r²SCAN single point with electric field gradients, 2 runs (26 atoms, spin-polarised): 41 s (128 k-points) and 87 s (250 k-points) on 16 vCPUs (AMD EPYC).", "Our DFT code, r²SCAN single point (26 atoms, 250 k-points, spin-polarised): 91 s on 16 vCPUs (AMD EPYC).", "Together these used 58 vCPU-minutes."]}}